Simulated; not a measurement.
{"formula": "Ir3Si4", "space_group": "Pnma", "property": "lattice thermal conductivity", "of": {"temperature_K": 600}, "method": {"name": "the phonons' Boltzmann equation with three-phonon, four-phonon and isotope scattering but none by electrons, and wave-like tunnelling between branches, on forces from r²SCAN", "program": "The DFT code, phono3py 4.13 and FourPhonon 1.3, with our own scripts for the force constants", "known_error": "In our test on six metals, against the lattice's part in published calculations that have the electrons' scattering, three came within 15% and three were about 2 to 4 times too high, and four carbides and nitrides that we checked for their high values were 4 to 9 times too high."}, "notes": ["The conductivity is a mean over directions, for the perfect lattice as it is at 0 K, whether or not that survives to this temperature.", "The force constants were fitted to the forces in 50 randomly displaced supercells, without the long-range forces of Born charges, which need a gap.", "In r²SCAN the crystal has no gap, or one of under 0.1 eV. Heat that electrons carry, which is most of a good metal's, is left out, and so is their scattering of phonons. In our test, InAs, InSb and black phosphorus, whose calculated gaps are under 0.1 eV, came within 13% of their measured conductivities. Cu, TiC and θ-TaN came within 15% of the lattice's part in published calculations that have that scattering, but W was 4 times as high. Al was about 2 to 3.5 times as high as published even without it. TiN, HfN, TaC and NbC, which were checked for their high values, were 4 to 9 times as high as published lattice parts.", "The strongest bonds set the cubic forces' share, which says little of a loosely held atom.", "The carriers' medians are weighted by the heat that each mode carries, and that of the free path needn't be the product of the other two. These medians follow whichever modes still carry the heat, so more scattering can raise them.", "Branches are counted from the lowest at each wavevector.", "The phonons' mesh has 189 wavevectors, and a listed mode's share of the heat is that of all its equivalent wavevectors together. The modes nearest Γ also stand for the longer waves that the mesh misses, so their shares, and those of the lowest frequencies, depend on the mesh.", "Tunnelling between branches is in the conductivity, and is left out of the shares of the heat and of the medians.", "The grains' walls are taken to scatter every phonon. The values by axis within one grain have the bulk crystal's tunnelling.", "An element's sites are numbered in the order in which the structure lists them.", "The heat capacity and the diffusivity too are the vibrations' alone.", "The supercells' electrons are smeared by 0.2 eV, which weakens any anomaly that comes from the Fermi surface.", "Wavevectors q are in the reciprocal axes of the conventional cell.", "The values leave out spin–orbit coupling."], "structure": {"cell": {"a": 18.9, "b": 3.7, "c": 5.809}, "sites": [["Ir", "4c", 0.0314, 0.25, 0.1964], ["Ir", "4c", 0.1763, 0.25, 0.0012], ["Ir", "4c", 0.3262, 0.25, 0.107], ["Si", "4c", 0.1436, 0.25, 0.3884], ["Si", "4c", 0.27, 0.25, 0.7175], ["Si", "4c", 0.4092, 0.25, 0.4226], ["Si", "4c", 0.4503, 0.25, 0.9738]], "relaxed_in": "r²SCAN", "starting_structure": "a calculated one from the Materials Project"}, "values": {"conductivity_W_per_m_K": 4.1, "conductivity_by_axis_W_per_m_K": {"a": 3.8, "b": 4.6, "c": 3.9}, "isotopically_pure_conductivity_W_per_m_K": 4.1, "conductivity_in_100_nm_grains_W_per_m_K": 3.1, "conductivity_by_axis_within_one_100_nm_grain_W_per_m_K": {"a": 2.7, "b": 3.7, "c": 3.0}, "frequency_below_which_heat_is_carried_in_100_nm_grains_cm-1": {"50%": 74, "90%": 150}, "percent_of_heat_by_the_lowest_three_branches_in_100_nm_grains": 35, "lattice_thermal_diffusivity_mm2_per_s": 1.5, "isochoric_heat_capacity_MJ_per_m3_K": 2.75, "heat_carriers": {"median_free_path_nm": 20, "median_speed_km_per_s": 2.4, "median_lifetime_ps": 8.3, "percent_of_heat_capacity_that_carries_half_the_heat": 1.1}, "frequency_below_which_heat_is_carried_cm-1": {"50%": 62, "90%": 142}, "percent_of_heat_by_frequency_cm-1": {"0 to 40": 24, "40 to 60": 24, "60 to 80": 18, "80 to 100": 11, "100 to 120": 8, "120 to 140": 6, "140 to 160": 5, "160 to 180": 1, "over 180": 5}, "percent_of_heat_by_branch": {"1": 16, "2": 14, "3": 11, "4": 10, "5": 9, "6": 3, "7 to 84": 37}, "modes_that_carry_the_most_heat": [{"branch": 4, "at": "q = (1/3, 0, 0)", "equivalent_wavevectors": 2, "frequency_cm-1": 36, "speed_km_per_s": 5.9, "lifetime_ps": 34, "percent_of_heat": 4.2}, {"branch": 5, "at": "q = (1/3, 0, 1/7)", "equivalent_wavevectors": 4, "frequency_cm-1": 55, "speed_km_per_s": 5.0, "lifetime_ps": 14, "percent_of_heat": 3.2}, {"branch": 3, "at": "q = (0, 0, 1/7)", "equivalent_wavevectors": 2, "frequency_cm-1": 43, "speed_km_per_s": 4.9, "lifetime_ps": 24, "percent_of_heat": 3.2}, {"branch": 5, "at": "q = (1/3, 1/9, 0)", "equivalent_wavevectors": 4, "frequency_cm-1": 58, "speed_km_per_s": 4.1, "lifetime_ps": 14, "percent_of_heat": 2.7}, {"branch": 3, "at": "q = (0, 1/9, 0)", "equivalent_wavevectors": 2, "frequency_cm-1": 51, "speed_km_per_s": 4.2, "lifetime_ps": 19, "percent_of_heat": 2.4}, {"branch": 1, "at": "q = (1/3, 1/9, 0)", "equivalent_wavevectors": 4, "frequency_cm-1": 36, "speed_km_per_s": 3.1, "lifetime_ps": 23, "percent_of_heat": 2.4}, {"branch": 1, "at": "q = (1/3, 1/9, 1/7)", "equivalent_wavevectors": 8, "frequency_cm-1": 38, "speed_km_per_s": 2.5, "lifetime_ps": 18, "percent_of_heat": 2.0}, {"branch": 2, "at": "q = (1/3, 0, 1/7)", "equivalent_wavevectors": 4, "frequency_cm-1": 33, "speed_km_per_s": 3.2, "lifetime_ps": 20, "percent_of_heat": 1.8}], "heat_capacity_weighted_anharmonic_linewidth_percent_of_frequency": 2.3, "cubic_forces_at_classical_thermal_displacements_percent_of_harmonic": 20, "four_phonon_percent_of_heat_carrying_phonons_scattering": 8, "tunnelling_percent_of_conductivity": 9}, "ground_state": {"method": "r²SCAN", "program": "dft", "energy_above_hull_meV_per_atom": 0, "magnetic_order": "none"}, "notes_on_the_results": {"notes": ["The conductivity would be 8% higher without four-phonon scattering, and 1% lower in the relaxation-time approximation.", "Our own correction for the longest sound waves, which phono3py's mesh samples poorly, gives 12% of the conductivity.", "Tunnelling isn't calculated again for the mean values without four-phonon scattering, with one isotope of each element and in grains, but is held at 0.36 W/(m K).", "By the fitted force constants, the lowest optical mode at Γ is 41 cm⁻¹, moving the atoms mostly along b, with 87% of its kinetic energy on Ir (39% on Ir1 and 29% on Ir3) and 13% on Si; and the lowest mode of the waves that double the cell, at q = (1/2, 0, 0), is 23 cm⁻¹, moving the atoms mostly along b, with 84% of its kinetic energy on Ir (29% on Ir3 and 29% on Ir2) and 16% on Si. Under 40 cm⁻¹ the fit can be off by tens of cm⁻¹, and can hide a weak instability.", "A separate calculation of its harmonic spectrum, by frozen waves, found no imaginary mode at its own wavevectors."]}, "run_times": {"this_property": ["Drawing of randomly displaced supercells: 2 s on 4 vCPUs (AMD EPYC).", "r²SCAN single point, 54 runs: from 49 s (84 atoms, 28 k-points) to 2.9 min (140 atoms, 20 k-points) on 16 vCPUs (AMD EPYC), summing to 96 min.", "phono3py and FourPhonon, phonon Boltzmann transport with three-phonon scattering and randomly sampled four-phonon processes, after a fit of force constants to given forces (28 atoms, 189 three-phonon q-points): 5.4 min on 16 vCPUs (AMD EPYC).", "Together these used 27 vCPU-hours."]}}